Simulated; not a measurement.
{"film": "amorphous HfSiO₄", "guest": "Ru", "charge": "0", "method": "Plane-wave PAW DFT in our DFT code, at Γ, in fixed periodic cells with one added atom of the guest. Many starts were proposed by a learned potential, and r²SCAN found every structure here, with a cutoff of 330 eV, coarse grids and a held total spin. Energies are single points at those structures, with a free spin and the program's search for lower electronic states, in r²SCAN, r²SCAN+rVV10 and PBEsol at 570 eV, and in HSE06 and DD-PBE0 at 510 eV. (The cutoffs are smooth, and the program's warnings quote their upper ends, 10% higher.) Another method may prefer another site, spin or path than r²SCAN's. DD-PBE0 is PBE0 with 1/ε∞ of exact exchange, here 0.33. A full shell with a wide gap was tested for a magnetic state only in r²SCAN. There is no spin–orbit coupling, and no thermal or zero-point term. A cell's highest filled and lowest empty Kohn–Sham levels are given where they lie at the guest, shifted for its images, which can put them outside the gap.", "cells": "The film is modelled by 6 periodic cells, with no surface, which were chosen from 8 for a low energy, a wide gap and few dangling bonds. First the learned potential PET-MAD-S 1.6 quenched them from the melt at a median rate of about 70 K/ps, with springs to keep hot anions from pairing. r²SCAN, in an earlier build of our DFT code, then aged each by keeping whichever of over 100 local disturbances lowered it, and r²SCAN+rVV10 relaxed it to zero stress. This record uses 3 of them.", "check_against_measurements": "This film and charge haven't been checked. In the method's main check, which it missed, singly charged ions' barriers in SiO₂ and As₂Se₃ were about a quarter too low. Six looser comparisons were from 56% too low to 31% too high, and four disputed or doubtful measurements were missed by factors of 2 to 9.", "known_errors": "Cells' barriers scatter by a median 21% of their mean. A missed chain leaves a barrier too high, and a missed site too low. Searched twice as hard from another seed, 11 barriers under 2.8 eV moved by a mean of 7% (37% at worst). Higher ones are usually too high: 11 moved by a mean of 12% (39% at worst), mostly downwards. The RPA, at r²SCAN's structures, differed from 113 full shells' barriers by a mean of 4%, and VASP's r²SCAN from 14 barriers by 1%. In cells four times as large, 9 barriers at charge +1 moved by a mean of 1.4%, and 3 other saddles weren't found again. Real films have rarer and deeper traps, and other defects, than a few small cells do.", "film_alone": {"atoms_in_a_cell": {"Hf": 18, "O": 72, "Si": 18}, "density_g_per_cm3": 5.52, "r²SCAN_permittivity_at_Γ_as_a_median_of_three_cells": {"static": 8.7, "optical": 3.03}, "gap_at_Γ_eV": {"r²SCAN": 4.81, "r²SCAN+rVV10": 4.77, "PBEsol": 4.25, "HSE06": 5.96, "DD-PBE0": 7.52}}, "definitions": "A cell's barrier is the highest top on the lowest chain of hops found that takes the guest from its lowest site to a site at least 10 Å away, and counts from the lowest site. The search, in r²SCAN, pulled the guest from the low sites in many directions, ran elastic bands between some of them, converged the saddles that mattered, and relaxed to both sides of each. The other methods were run only at the first site and r²SCAN's one or two highest tops, so they can miss their own highest. It's that atom's own barrier, with no field and no other defect. The charge is the whole cell's, and the barrier has no correction for its images. The film's strain energy is that of its atoms as they stand, with the guest taken away, over the untouched film. Its lasting change compares the last site with the first, each emptied and relaxed. Two of the film's atoms count as bonded up to 0.33 Å over their covalent radii's sum, unless both are Si, Ge, B or P and they share two or more N, O or C neighbours. A bond is listed as broken or made only if their distance also changes by over 0.5 Å, and a metal's contacts with metals, Si or Ge aren't listed.", "this_charge's_mean_energy_over_the_stablest_at_mid-gap_eV": {"r²SCAN": 0.45, "HSE06": 1.1}, "mean_barrier_eV": {"r²SCAN": 1.7, "r²SCAN+rVV10": 1.72, "PBEsol": 1.83, "HSE06": 1.66, "DD-PBE0": 1.67}, "methods_spread_percent_of_r²SCAN's": 10, "methods_agree_on_the_cells'_order": true, "rates": {"about": "log₁₀ of the rate a second of such a move, from each method's mean barrier, with an assumed prefactor of 10¹³ a second, no field, and the film and the charge unchanged. An error of 0.2 eV is 1.5 powers of ten at 400 °C.", "100 °C": {"r²SCAN": -10.0, "r²SCAN+rVV10": -10.2, "PBEsol": -11.7, "HSE06": -9.4, "DD-PBE0": -9.6, "r²SCAN's_slowest_and_fastest_cells": [-21.5, 0.1]}, "400 °C": {"r²SCAN": 0.3, "r²SCAN+rVV10": 0.1, "PBEsol": -0.7, "HSE06": 0.6, "DD-PBE0": 0.5, "r²SCAN's_slowest_and_fastest_cells": [-6.1, 5.8]}}, "by_cell": {"cell 1": {"search": "13 paths that a learned potential proposed, 659 pulls (32 of them drawing together atoms of the film that had lost a bond) and 20 bands met 290 sites and 78 converged saddles, in 25,514 force calls, of which the last 7,377 gained little or nothing.", "barrier_eV": {"r²SCAN": 2.55, "r²SCAN+rVV10": 2.57, "PBEsol": 2.52, "HSE06": 2.46, "DD-PBE0": 2.4}, "r²SCAN": {"lowest_site": {"film's_bonds_changed": {"broken": {"Hf–O": 2, "Si–O": 1}, "made": {"Hf–O": 4}}, "neighbours_Å": "O 2.08, O 2.15, O 2.17, O 2.36, Hf 2.67", "guest's_Bader_charge_e": 0.25, "cell's_moment_μB": 0, "highest_filled_level": {"over_the_film's_valence_edge_eV": 2.02, "share_on_the_guest": 0.74}, "lowest_empty_level": {"over_the_film's_valence_edge_eV": 4.29, "share_on_the_guest": 0.58}, "film's_strain_energy_eV": 1.97, "atoms_within_3.6_Å_of_the_guest_xyz": "O 0.84 -1.89 -0.28; O -2.04 -0.67 0.10; O 2.04 0.62 -0.39; O -1.45 1.81 0.42; Hf -0.22 1.60 2.14; Si -2.62 0.86 -0.26; Hf 0.67 -1.97 1.84; Si 0.77 -2.02 -1.92; O -0.74 -1.61 -2.35; Si 2.40 0.46 -1.98; O 1.28 0.24 2.88; Hf 2.81 0.31 1.44; O 1.82 -0.93 -2.51; O -1.07 -1.23 2.88; O 1.37 2.55 1.60; O -2.72 1.07 -1.89; O -1.00 -3.21 1.27"}, "highest_top": {"distance_from_the_lowest_site_Å": 8.2, "film's_bonds_changed_since_then": {"broken": {"Hf–O": 2}, "made": {"Hf–O": 2}}, "neighbours_Å": "O 2.05, O 2.11, O 2.26, O 2.30, O 2.32, Hf 2.34, Si 2.56", "guest's_Bader_charge_e": 0.39, "cell's_moment_μB": 0, "highest_filled_level": {"over_the_film's_valence_edge_eV": 2.5, "share_on_the_guest": 0.75}, "lowest_empty_level": {"over_the_film's_valence_edge_eV": 4.54, "share_on_the_guest": 0.59}, "film's_strain_energy_eV": 2.75, "atoms_within_3.6_Å_of_the_guest_xyz": "O -0.77 -1.33 -1.36; O 1.78 0.63 -0.94; O -2.13 -0.49 0.57; O 1.03 1.51 1.41; O 0.00 -0.70 2.21; Hf 0.12 0.47 -2.29; Si -0.10 0.88 2.40; Hf -1.46 -2.38 0.34; O -1.30 1.89 1.90; O -1.69 1.45 -2.29; O 0.34 -3.23 0.93; Hf 2.83 1.86 0.52; O 1.70 -0.91 -2.93; Hf -0.31 3.42 0.83; Hf -3.22 1.03 1.14"}, "hops": [{"top_eV": 2.45, "neighbours_at_the_top_Å": "O 2.05, O 2.34, O 2.34, Si 2.35", "next_site_eV": 1.36, "neighbours_there_Å": "O 2.03, O 2.07, Si 2.26, O 2.31", "guest_moves_Å": 2.6, "film's_largest_move_Å": 1.2, "lesser_sites_passed": 5}, {"top_eV": 1.93, "neighbours_at_the_top_Å": "O 2.04, O 2.07, Si 2.37, O 2.61", "next_site_eV": 1.04, "neighbours_there_Å": "O 2.13, Si 2.18, O 2.18, O 2.31, O 2.35, O 2.63", "guest_moves_Å": 1.5, "film's_largest_move_Å": 1.2}, {"top_eV": 2.3, "neighbours_at_the_top_Å": "O 2.03, O 2.10, O 2.19, Hf 2.58", "next_site_eV": 0.8, "neighbours_there_Å": "O 2.06, O 2.08, O 2.15, O 2.25, Hf 2.69", "guest_moves_Å": 2.4, "film's_largest_move_Å": 1.4, "lesser_sites_passed": 3}, {"top_eV": 1.96, "neighbours_at_the_top_Å": "O 2.08, O 2.14, O 2.27, Si 2.45, Hf 2.56, O 2.64", "next_site_eV": 0.19, "neighbours_there_Å": "O 2.15, O 2.16, O 2.18, O 2.20, Si 2.41, Hf 2.59", "guest_moves_Å": 2.5, "film's_largest_move_Å": 1.8, "lesser_sites_passed": 3}, {"top_eV": 2.33, "neighbours_at_the_top_Å": "O 2.06, O 2.07, O 2.35, O 2.58, Hf 2.63", "next_site_eV": 1.51, "neighbours_there_Å": "O 2.07, O 2.09, O 2.11, O 2.15, Si 2.39, Hf 2.48, Hf 2.69", "guest_moves_Å": 1.5, "film's_largest_move_Å": 0.7, "lesser_sites_passed": 1}, {"top_eV": 2.55, "top_is": "the highest point of a pull or a band, as no saddle converged", "neighbours_at_the_top_Å": "O 2.05, O 2.11, O 2.26, O 2.30, O 2.32, Hf 2.34, Si 2.56", "next_site_eV": 1.21, "neighbours_there_Å": "O 2.02, O 2.05, O 2.10, Hf 2.52, Hf 2.59", "guest_moves_Å": 3.4, "film's_largest_move_Å": 0.8, "lesser_sites_passed": 4}], "film's_bonds_changed_at_the_end": {"broken": {"Hf–O": 3}, "made": {"Hf–O": 2}}, "lasting_change_in_the_film_eV": 0.0}}, "cell 2": {"search": "263 pulls and 26 bands met 94 sites and 19 converged saddles, in 8,336 force calls, of which the last 4,070 gained little or nothing.", "barrier_eV": {"r²SCAN": 1.58, "r²SCAN+rVV10": 1.58, "PBEsol": 1.81, "HSE06": 1.66, "DD-PBE0": 1.72}, "r²SCAN": {"lowest_site": {"film's_bonds_changed": {"broken": {"Hf–O": 3}, "made": {"Hf–O": 1}}, "neighbours_Å": "O 2.09, O 2.16, O 2.54, Hf 2.61", "guest's_Bader_charge_e": 0.37, "cell's_moment_μB": 2.0, "guest's_Hirshfeld_moment_μB": 1.88, "highest_filled_level": {"over_the_film's_valence_edge_eV": 2.27, "share_on_the_guest": 0.79}, "lowest_empty_level": {"over_the_film's_valence_edge_eV": 3.82, "share_on_the_guest": 0.76}, "film's_strain_energy_eV": 1.85, "atoms_within_3.6_Å_of_the_guest_xyz": "O 0.43 -1.56 1.31; O -0.99 1.39 -1.31; O -0.72 1.47 1.93; Hf -1.74 -0.58 -1.85; O 1.95 -1.60 -1.06; Hf 0.40 -2.75 -0.33; O -2.95 0.90 0.74; Si -2.30 1.07 2.20; O -0.93 -2.26 -2.32; O 1.78 2.91 -0.77; Si -1.58 2.88 -1.41"}, "highest_top": {"distance_from_the_lowest_site_Å": 1.4, "film's_bonds_changed_since_then": {"broken": {"Hf–O": 1}}, "neighbours_Å": "O 2.14, O 2.30, O 2.38, Hf 2.68, Hf 2.69", "guest's_Bader_charge_e": 0.31, "cell's_moment_μB": 2.0, "guest's_Hirshfeld_moment_μB": 1.9, "highest_filled_level": {"over_the_film's_valence_edge_eV": 2.96, "share_on_the_guest": 0.74}, "lowest_empty_level": {"over_the_film's_valence_edge_eV": 4.3, "share_on_the_guest": 0.54}, "film's_strain_energy_eV": 0.93, "atoms_within_3.6_Å_of_the_guest_xyz": "O 0.79 -1.33 -1.47; O -1.46 -1.52 0.92; O 1.04 0.48 2.08; Hf -0.85 -2.44 -0.72; Hf -0.10 -1.20 2.40; O 2.05 1.91 0.15; O -1.91 1.81 1.40; Si 1.62 1.90 1.72; O -2.32 1.75 -1.91; O 0.54 3.29 -1.31; Si 0.81 -1.81 -3.00"}, "hops": [{"top_eV": 1.58, "neighbours_at_the_top_Å": "O 2.14, O 2.30, O 2.38, Hf 2.68, Hf 2.69", "next_site_eV": 1.02, "neighbours_there_Å": "O 2.02, O 2.12, Hf 2.65", "guest_moves_Å": 3.1, "film's_largest_move_Å": 1.3}, {"top_eV": 1.53, "neighbours_at_the_top_Å": "O 2.16, O 2.72, Hf 2.73", "next_site_eV": 0.77, "neighbours_there_Å": "O 2.14, O 2.37, O 2.51, Hf 2.69, Hf 2.81", "guest_moves_Å": 2.9, "film's_largest_move_Å": 0.8, "lesser_sites_passed": 1}, {"top_eV": 1.41, "neighbours_at_the_top_Å": "O 2.21, O 2.47, Hf 2.54, O 2.59, O 2.64", "next_site_eV": 0.74, "neighbours_there_Å": "O 2.08, O 2.10", "guest_moves_Å": 2.6, "film's_largest_move_Å": 0.9, "lesser_sites_passed": 1}, {"top_eV": 1.45, "neighbours_at_the_top_Å": "O 2.02, O 2.46", "next_site_eV": 0.42, "neighbours_there_Å": "O 2.18, O 2.38, O 2.49, O 2.50, Hf 2.63", "guest_moves_Å": 4.3, "film's_largest_move_Å": 0.4, "lesser_sites_passed": 1}, {"top_eV": 0.72, "neighbours_at_the_top_Å": "O 2.10, O 2.13, Hf 2.59, O 2.59, O 2.69", "next_site_eV": 0.55, "neighbours_there_Å": "O 1.94, O 2.08, O 2.66, Hf 2.69", "guest_moves_Å": 1.1, "film's_largest_move_Å": 0.5}], "film's_bonds_changed_at_the_end": {"broken": {"Hf–O": 3}, "made": {"Hf–O": 3}}, "lasting_change_in_the_film_eV": 0.0}}, "cell 3": {"search": "232 pulls and 13 bands met 73 sites and 17 converged saddles, in 6,180 force calls, of which the last 4,311 gained little or nothing.", "barrier_eV": {"r²SCAN": 0.96, "r²SCAN+rVV10": 1.0, "PBEsol": 1.16, "HSE06": 0.87, "DD-PBE0": 0.89}, "r²SCAN": {"lowest_site": {"film's_bonds_changed": "none", "neighbours_Å": "O 2.06, O 2.12, O 2.64", "guest's_Bader_charge_e": 0.25, "cell's_moment_μB": 2.0, "guest's_Hirshfeld_moment_μB": 1.77, "highest_filled_level": {"over_the_film's_valence_edge_eV": 2.36, "share_on_the_guest": 0.69}, "lowest_empty_level": {"over_the_film's_valence_edge_eV": 3.68, "share_on_the_guest": 0.62}, "film's_strain_energy_eV": 0.84, "atoms_within_3.6_Å_of_the_guest_xyz": "O -1.75 -1.01 -0.41; O 1.82 1.06 -0.27; O 2.16 -1.50 0.27; O -0.81 -0.16 -2.68; Hf 0.62 2.57 -1.11; Si 2.87 -0.07 0.32; Hf -2.50 0.72 -1.55; Hf -0.93 -2.19 -1.92; O -0.22 -3.14 -0.08; O 1.10 -2.07 -2.15; Hf -2.83 -0.61 1.33; O -1.32 2.37 -1.92; O -3.34 0.89 0.22"}, "highest_top": {"distance_from_the_lowest_site_Å": 9.1, "film's_bonds_changed_since_then": "none", "neighbours_Å": "O 2.30, O 2.43, O 2.48, O 2.56, Hf 2.62", "guest's_Bader_charge_e": 0.37, "cell's_moment_μB": 2.0, "guest's_Hirshfeld_moment_μB": 1.97, "highest_filled_level": {"over_the_film's_valence_edge_eV": 3.84, "share_on_the_guest": 0.83}, "film's_strain_energy_eV": 0.44, "atoms_within_3.6_Å_of_the_guest_xyz": "O 0.36 1.30 -1.86; O 0.29 -0.39 2.38; O 1.03 -1.71 -1.46; O -1.54 1.72 1.12; Hf -0.23 -0.54 -2.55; O 2.94 -0.77 0.15; Hf -0.31 1.53 2.67; Si 2.57 -1.80 -1.06; O -2.26 -0.23 -2.43; O -3.45 0.31 0.04; Si -3.05 1.23 1.30; Si 0.79 2.84 -1.99"}, "hops": [{"top_eV": 0.67, "neighbours_at_the_top_Å": "O 2.06, O 2.06", "next_site_eV": 0.5, "neighbours_there_Å": "O 2.05, O 2.06, Hf 2.67, O 2.69", "guest_moves_Å": 4.3, "film's_largest_move_Å": 0.5, "lesser_sites_passed": 4}, {"top_eV": 0.81, "neighbours_at_the_top_Å": "O 2.15, O 2.33, O 2.61, Hf 2.90", "next_site_eV": 0.23, "neighbours_there_Å": "O 2.14, O 2.16, O 2.49", "guest_moves_Å": 2.2, "film's_largest_move_Å": 0.7, "lesser_sites_passed": 4}, {"top_eV": 0.33, "neighbours_at_the_top_Å": "O 2.09, O 2.22, O 2.45", "next_site_eV": 0.15, "neighbours_there_Å": "O 2.06, O 2.07", "guest_moves_Å": 1.3, "film's_largest_move_Å": 0.4, "lesser_sites_passed": 1}, {"top_eV": 0.52, "neighbours_at_the_top_Å": "O 2.17, O 2.37, O 2.55, O 2.56, Hf 2.67, Hf 2.88", "next_site_eV": 0.29, "neighbours_there_Å": "O 2.18, O 2.25, O 2.53, Hf 2.63", "guest_moves_Å": 1.4, "film's_largest_move_Å": 0.7, "lesser_sites_passed": 1}, {"top_eV": 0.96, "neighbours_at_the_top_Å": "O 2.30, O 2.43, O 2.48, O 2.56, Hf 2.62", "next_site_eV": 0.73, "neighbours_there_Å": "O 2.19, O 2.21, Hf 2.69, O 2.70", "guest_moves_Å": 2.2, "film's_largest_move_Å": 0.8, "lesser_sites_passed": 1}, {"top_eV": 0.91, "neighbours_at_the_top_Å": "O 2.15, O 2.33, O 2.53", "next_site_eV": 0.34, "neighbours_there_Å": "O 2.15, O 2.36, Hf 2.61, O 2.64", "guest_moves_Å": 1.7, "film's_largest_move_Å": 0.3}], "film's_bonds_changed_at_the_end": {"made": {"Hf–O": 1}}, "lasting_change_in_the_film_eV": 0.0}}}, "doubts": ["Some of these results are doubtful; see the notes after them."], "notes_on_the_results": {"doubts": ["The highest top in cell 1 is the highest point of a pull or a band, as no saddle converged, so it's rough."]}, "run_times": ["further relaxations at one charge, in r²SCAN at the searches' cutoff, in our DFT code (109 atoms): 125 s on one H100.", "a stretch of the search for hops, in r²SCAN at the searches' cutoff, in our DFT code, 4 runs (109 atoms): 499 to 3,279 s each on one H200.", "searches for saddles and their ends with a learned potential, and not DFT, 2 runs (109 atoms): 740 to 788 s each on one shared H100.", "saddles from proposed paths, in r²SCAN at the searches' cutoff, in our DFT code (109 atoms): 364 s on one H200.", "a stretch of the search for hops, in r²SCAN at the searches' cutoff, in our DFT code (109 atoms): 1,195 s on one H100.", "single points in r²SCAN, with the search for lower states, in our DFT code, 10 runs (108 to 109 atoms): 254 to 3,193 s each on 8 vCPUs (AMD EPYC, AMD EPYC 9755, Intel Xeon).", "single points in r²SCAN, then r²SCAN+rVV10, then PBEsol, with the search for lower states, in our DFT code, 9 runs (109 atoms): 297 to 649 s each on 8 vCPUs (AMD EPYC).", "single points in HSE06, then DD-PBE0, with the search for lower states, in our DFT code, 8 runs (109 atoms): 40 to 64 s each on one H200.", "single points in HSE06, then DD-PBE0, with the search for lower states, in our DFT code (109 atoms): 57 s on one H100.", "relaxations of the film with the guest taken out, in r²SCAN at the searches' cutoff, in our DFT code, 3 runs (108 atoms): 249 to 520 s each on 4 vCPUs (AMD EPYC, AMD EPYC 9755).", "further relaxations at one charge, in r²SCAN at the searches' cutoff, in our DFT code, 2 runs (109 atoms): 191 to 202 s each on one H200.", "bands that could complete a lower chain, in r²SCAN at the searches' cutoff, in our DFT code, 2 runs (109 atoms): 200 to 210 s each on one H100."]}